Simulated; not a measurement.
{"formula": "Mg2AgAu5", "space_group": "I4/mmm", "property": "electric field gradients and quadrupole couplings", "method": {"name": "r²SCAN", "program": "dft", "known_error": "These runs use's own PAW data, which differ from the ground state's."}, "notes": ["The gradients are for atoms at rest. Vzz is the tensor's principal value of largest size. A coupling is the size of eQVzz/h, for the isotope's tabulated quadrupole moment Q (Stone, IAEA, INDC(NDS)-0833, 2021). A site's number counts its element's sites in the structure's order.", "Spin–orbit coupling is left out, which can move the gradients at and beside Au. In our tests it moved some heavy elements' by next to nothing, and Bi's in Bi₂Se₃ by over half."], "caution": "Some of these results are doubtful; see the notes after them.", "values": {"sites": {"Mg": {"Vzz_1e21_V_per_m2": 0.24, "asymmetry": 0.3, "isotope": "25Mg", "quadrupole_coupling_size_MHz": 1.13, "highest_NQR_line_MHz": 0.334}, "Ag": {"Vzz_1e21_V_per_m2": -3.9, "asymmetry": 0.0}, "Au1": {"Vzz_1e21_V_per_m2": -7.68, "asymmetry": 0.0, "Vzz_axis": "along c", "isotope": "197Au", "quadrupole_coupling_size_MHz": 102, "highest_NQR_line_MHz": 50.8}, "Au2": {"Vzz_1e21_V_per_m2": -9.56, "asymmetry": 0.39, "Vzz_axis": "at 30° to its shortest bond (to Au)", "isotope": "197Au", "quadrupole_coupling_size_MHz": 126, "highest_NQR_line_MHz": 64.8}}}, "structure": {"cell": {"a": 5.865, "c": 8.038}, "sites": [["Mg", "4c", 0, 0.5, 0], ["Ag", "2a", 0, 0, 0], ["Au", "2b", 0, 0, 0.5], ["Au", "8f", 0.25, 0.25, 0.25]], "relaxed_in": "r²SCAN", "starting_structure": "a calculated one from the Alexandria database"}, "ground_state": {"method": "r²SCAN", "program": "dft", "energy_above_hull_meV_per_atom": 21, "magnetic_order": "none"}, "notes_on_the_results": {"notes": ["At Au2, a coarser mesh of k-points changes the gradient by 8%.", "By Löwdin's projections in the DFT code, Au1's d orbitals hold 9.78 electrons, and dxy + dx²−y² − (dxz + dyz)/2 − dz² is +0.02, with z along the axis of Vzz; Au2's d orbitals hold 9.80 electrons, and dxy + dx²−y² − (dxz + dyz)/2 − dz² is +0.02, with z along the axis of Vzz. These counts move charge from anions to cations, so they compare only between sites with like neighbours, and to about 0.03 electron. A positive imbalance makes Vzz more positive, but uneven p orbitals, which aren't counted, often outweigh it.", "The gradient at Au1 and Au2 is less sure than the known error says. Those of linear gold(I) were 11 to 38% too small, and those of square-planar gold(III) up to 1.9 mm/s off, most of all where the measured one is near zero.", "At Mg and Ag, a coarser mesh of k-points may change the gradient by up to a quarter, or by 0.04 × 10²¹ V/m² where it is small.", "The remaining notes are on the crystal's structure and ground state.", "The crystal's relaxation began in space group Fmmm with 8 atoms in the primitive cell, and ended within 0.03 Å of the higher symmetry of space group I4/mmm."]}, "run_times": {"this_property": ["r²SCAN single point with electric field gradients (8 atoms, 14×14×14 k-mesh): 51 s on 4 vCPUs (Intel Xeon).", "r²SCAN single point with electric field gradients on a coarser k-mesh as a check (8 atoms, 11×11×11 k-mesh): 25 s on 4 vCPUs (Intel Xeon).", "r²SCAN single point (8 atoms, 9×9×9 k-mesh): 20 s on 4 vCPUs (AMD EPYC).", "Together these used 6.4 vCPU-minutes."]}}